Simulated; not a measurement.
{"formula": "Lu2Co(SO4)2(TeO3)2", "space_group": "P-1", "property": "dielectric response", "method": {"name": "r²SCAN+U (U = 2.3 eV on Co) finite displacements for the vibrations and the Born charges, by forces and Berry phases, and HSE06 perturbation theory for the electronic permittivity, at 0 K, in its magnetic order", "program": "dft", "known_error": "In our tests of this method on magnetic insulators in which HSE06 gave a value, most of them with a U, the electronic permittivity was typically 5% from the measured one (12 crystals, whose mean errors reached 10%), and the static one typically 7% (15, many measured at room temperature, whose mean errors reached 21%)."}, "notes": ["Perturbation theory here doesn't take r²SCAN with spin, so the electronic permittivity is HSE06's, on the same structure.", "The indices and the reflectance, at normal incidence, hold well below the gap and above the vibrations, and the polarisability is by Clausius and Mossotti's relation. A single permittivity is a mean over directions, and the single index and the reflectance follow from the mean electronic permittivity. The principal indices are listed lowest first, and the birefringence is their spread.", "Tensors have x along a and y in the plane of a and b, and a Born tensor is that of the atom at its site's listed position, with a row for each direction of the field. An element's sites are numbered in the structure's order.", "The listed frequencies are harmonic, at Γ and transverse, with each degenerate set given once. Stability away from Γ wasn't calculated.", "The values leave out spin–orbit coupling.", "The remaining notes are on the crystal's structure and ground state.", "In our tests on oxides, the gap in r²SCAN with a U missed measured ones by 0.5 eV on average, and was about as often too wide as too narrow.", "r²SCAN+U can choose the wrong magnetic order, or give one to a crystal that really has none."], "caution": "The crystal's structure or ground state is in some doubt; see the notes after the results.", "structure": {"cell": {"a": 5.41, "b": 8.063, "c": 8.006, "alpha": 112.52, "beta": 107, "gamma": 96.84}, "sites": [["Lu", "2i", 0.3363, 0.2677, 0.4703], ["Co", "1a", 0, 0, 0], ["Te", "2i", 0.3684, 0.7317, 0.8492], ["S", "2i", 0.0865, 0.7853, 0.2765], ["O", "2i", 0.037, 0.2179, 0.9159], ["O", "2i", 0.052, 0.7984, 0.7609], ["O", "2i", 0.1227, 0.3115, 0.6833], ["O", "2i", 0.2075, 0.9775, 0.4299], ["O", "2i", 0.2997, 0.6856, 0.2745], ["O", "2i", 0.3697, 0.5707, 0.6063], ["O", "2i", 0.4014, 0.083, 0.166]], "relaxed_in": "r²SCAN+U (U = 2.3 eV on Co)", "starting_structure": "a calculated one from the Materials Project"}, "values": {"static_permittivity": 8.2, "electronic_permittivity": 3.07, "ionic_permittivity": 5.13, "refractive_index": 1.75, "principal_refractive_indices": [1.685, 1.772, 1.799], "birefringence": 0.115, "reflectance_below_the_gap": 0.075, "electronic_polarisability_Å3_per_formula_unit": 29.0, "static_permittivity_tensor": [[9.22, -0.45, -1.34], [-0.45, 7.11, 1.03], [-1.34, 1.03, 8.28]], "electronic_permittivity_tensor": [[3.22, 0, -0.04], [0, 3.0, 0.15], [-0.04, 0.15, 2.99]], "born_charges_e": [{"site": "Lu", "mean": 4.05, "tensor": [[4.26, 0.08, 0.26], [0.07, 3.95, -0.21], [-0.13, 0.45, 3.94]]}, {"site": "Co", "mean": 2.21, "tensor": [[2.54, -0.19, -0.19], [0.13, 2.07, 0.27], [-0.06, -0.23, 2.02]]}, {"site": "Te", "mean": 3.33, "tensor": [[3.9, -0.04, -0.22], [-0.21, 2.97, 0.83], [-0.12, 0.78, 3.12]]}, {"site": "S", "mean": 4.05, "tensor": [[4.01, 0.13, -0.01], [0.29, 4.31, -0.39], [0.22, -0.7, 3.82]]}, {"site": "O1", "mean": -1.68, "tensor": [[-1.24, 0.05, -0.19], [0.06, -1.64, 0.88], [-0.28, 0.9, -2.18]]}, {"site": "O2", "mean": -1.92, "tensor": [[-2.93, 0.98, -0.82], [0.48, -1.1, 0.07], [-0.31, -0.06, -1.72]]}, {"site": "O3", "mean": -1.81, "tensor": [[-2.24, -0.92, 0.53], [-1.04, -1.93, 0.3], [0.54, 0.3, -1.28]]}, {"site": "O4", "mean": -1.66, "tensor": [[-1.02, -0.14, -0.12], [-0.26, -2.48, -0.68], [-0.15, -0.62, -1.49]]}, {"site": "O5", "mean": -1.72, "tensor": [[-2.32, 0.75, -0.49], [0.76, -1.47, 0.32], [-0.46, 0.36, -1.36]]}, {"site": "O6", "mean": -1.97, "tensor": [[-1.6, -0.15, 0.81], [0.22, -2.05, -1.06], [0.78, -0.63, -2.25]]}, {"site": "O7", "mean": -1.77, "tensor": [[-2.1, -0.64, 0.35], [-0.45, -1.61, -0.21], [-0.06, -0.66, -1.6]]}], "infrared_active_frequencies_cm-1": [80, 101, 123, 124, 140, 150, 167, 177, 203, 218, 228, 240, 247, 258, 286, 398, 419, 446, 464, 487, 593, 604, 648, 655, 707, 774, 1017, 1089, 1114, 1147], "permittivity_that_each_adds": [0.26, 0.33, 0.05, 0.36, 0.43, 0.18, 0.33, 0.14, 0.26, 0.05, 0.56, 0.47, 0.1, 0.26, 0.18, 0.07, 0.09, 0.02, 0.02, 0.17, 0.03, 0.04, 0.15, 0.06, 0.19, 0.04, 0.0, 0.1, 0.1, 0.1], "other_optical_frequencies_cm-1": [63, 82, 83, 108, 127, 150, 151, 155, 181, 195, 218, 229, 240, 268, 300, 366, 428, 459, 469, 474, 593, 604, 655, 669, 724, 793, 1020, 1090, 1114, 1151], "highest_polar_longitudinal_frequency_cm-1": 1216}, "ground_state": {"method": "r²SCAN+U", "program": "dft", "energy_above_hull_meV_per_atom": 0, "magnetic_order": "ferromagnetic", "kind_of_order_is_decided_in_this_method": false}, "notes_on_the_results": {"notes": ["Of the 5.13 that the ions add to the mean permittivity, 0.56 comes from the vibration at 228 cm⁻¹ (kinetic energy 65% O, 16% Lu and 11% Co), 0.47 from that at 240 cm⁻¹ (59% O and 28% Co) and 0.43 from that at 140 cm⁻¹ (54% O, 20% Co and 16% Lu). The lowest vibration that adds 0.1 or more is at 80 cm⁻¹ (57% O and 18% Te), and adds 0.26. The polar vibrations' mean frequency, weighted by what each adds and taken over inverse squares, is 167 cm⁻¹.", "The lowest optical vibration's kinetic energy is 43% Lu, 31% Te and 23% O, and the highest one's 57% O and 43% S.", "The structure's symmetry forbids piezoelectricity.", "For comparison, the crystal was relaxed again and calculated wholly in PBEsol, with a U of 3.32 eV on Co. Its volume there is 2.4% smaller. Its gap on the k-mesh is then 2.81 eV. That gives a mean electronic permittivity of 3.58 and a static one of 11.6, with the lowest vibration at 58 cm⁻¹. That relaxation, and any run in PBEsol with phonons or Berry phases, count in this record's times, but not in its values.", "The remaining notes are on the crystal's structure and ground state.", "The magnetic order is undecided, since the lowest states are too close to rank with confidence.", "The gap depends on the order: in r²SCAN+U and on the same k-points, another state, with opposed spins and no net moment, has a gap that is 0.11 eV wider."]}, "run_times": {"this_property": ["r²SCAN+U finite-difference Γ-point phonons with their ground state (21 atoms, 45 k-points, spin-polarised): 39 min on 16 vCPUs (AMD EPYC).", "r²SCAN+U single point with Berry-phase polarisation, 64 runs (21 atoms, 45 k-points, spin-polarised): 13 to 67 s each on 16 vCPUs, summing to 28 min.", "HSE06 single point (21 atoms, 12 k-points, spin-polarised): 4.8 min on 16 vCPUs (AMD EPYC).", "HSE06 DFPT permittivity and Born charges with their ground state (21 atoms, 12 k-points, further k-points of its own for the field's response, spin-polarised): 9.6 min on 32 vCPUs (Intel Xeon).", "PBEsol+U single point, 3 runs (21 atoms, spin-polarised): from 9 s (45 k-points) to 58 s (160 k-points) on 16 vCPUs, summing to 83 s.", "PBEsol+U single point, 2 runs (21 atoms, 24 k-points, spin-polarised, light settings): 11 to 16 s each on 4 vCPUs (Intel Xeon).", "PBEsol+U search for the lowest filling of the orbitals, 2 runs (21 atoms, 12 k-points, spin-polarised, light settings): 24 s to 1.8 min each on 4 vCPUs (Intel Xeon).", "PBEsol+U relaxation (21 atoms, 45 k-points, spin-polarised, 9 steps): 42 s on 16 vCPUs (Intel Xeon).", "PBEsol+U single point with band energies, 2 runs (21 atoms, 160 k-points, spin-polarised): 40 s (bands at 67 k-points) and 51 s (bands at 152 k-points) on 16 vCPUs (AMD EPYC).", "PBEsol+U DFPT Γ-point phonons, permittivity and Born charges with their ground state (21 atoms, 45 k-points, 96-point k-mesh for the field's response in a reduced basis, spin-polarised): 29 min on 16 vCPUs (AMD EPYC).", "Together these used 33 vCPU-hours."]}}